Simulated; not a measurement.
{"reaction": "ZnCl(NMe2) → ZnHCl + MeN=CH2", "what": "β-Hydride elimination from NMe2 in chloro(dimethylamido)zinc, in the gas", "ligands": {"NMe2": "dimethylamido"}, "about": "Each species is calculated as one uncharged molecule in vacuum, in its lowest form found, whatever its form in a real solid, liquid or vapour. Molecules are chosen to fill series, and some have never been made.", "series": ["β-Hydride elimination from X in ZnClX, in the gas", "β-Hydride elimination from NMe2 in Zn(NMe2)Z, in the gas"], "method": {"program": "The DFT code, in Gaussian basis sets, with all electrons and scalar relativity (X2C).", "structures": "Shapes, conformers and spins were searched with the learned potential OrbMol-v2. The lowest few of each spin were then relaxed in PBE0-D3(BJ), which also gave the harmonic vibrations. That used x2c-TZVPPall on C and H, and the energies' basis on other atoms.", "energies": "Single points on those structures, each with a search for lower electronic states, in x2c-TZVPPall (quadruple zeta from K on) with added diffuse functions, and with no counterpoise correction. Open shells are unrestricted, and so is a singlet where that lowers it. Each species has the spin that is lowest in ωB97M-V, which is the main method. ωB97M(2) is a double hybrid.", "CCSD(T)": "On restricted Hartree–Fock orbitals, in x2c-TZVPPall, plus MP2's change on going to x2c-QZVPPall with added diffuse functions. Hf to Hg instead have cc-pwCVTZ-PP and cc-pwCVQZ-PP, with core potentials. The valence is correlated, with any shells just under it, and the rest is frozen. It isn't extrapolated to a complete basis.", "thermal_terms": "An ideal gas at 1 bar, of rigid rotors with PBE0-D3(BJ)'s unscaled harmonic vibrations. The entropy of modes under about 100 cm⁻¹ is damped by Grimme's formula. Only one conformer counts, so entropies and free energies of floppy molecules are rough. All the methods share these terms, and the spin–orbit shift.", "charges_and_bond_orders": "Intrinsic charges and spin populations come from the DFT code's own form of intrinsic atomic orbitals, and bond orders are Wiberg–Mayer indices in similar orbitals.", "spin_orbit_coupling": "Only degenerate radicals' first-order lowering is counted, from their PBE0 orbitals, or for a free atom from the DFT code's built-in PBE atom."}, "check_against_measurements": "This kind of step is unchecked, as the check had no such case. On 16 measured enthalpies of reductive elimination (of H2, CH4, SiH4 or a halogen, mostly from groups 13 and 14), ωB97M-V is off by a mean of 11 kJ/mol (3.7%), and passes the marks that were set beforehand.", "check_of_the_search": "Of 139 random reactions that were searched again, with 2.5 times the effort and other random starts, 0 of 263 species and 2 of 32 saddles came out over 4 kJ/mol lower. The largest fall in a barrier was 41 kJ/mol (13%). The reaction enthalpies moved by a mean of 0.1 kJ/mol (0.04%). That leaves out 1 whose repeat hadn't ended.", "products_less_reactants": {"enthalpy_at_298_K_kJ_per_mol": {"ωB97M-V": 83.4, "PBE0-D3(BJ)": 96.7, "r²SCAN-D4": 90.0, "ωB97M(2)": 91.0, "CCSD(T)": 94.5}, "agreement": "The 5 values agree on its sign. They span 13 kJ/mol, or 16% of ωB97M-V's.", "its_parts_kJ_per_mol": {"ωB97M-V electronic energy": 99.8, "spin–orbit shift": 0.0, "PBE0-D3(BJ) zero-point energy": -17.0, "heating to 298 K": 0.6}, "PBE0-D3(BJ)_entropy_at_298_K_J_per_mol_K": 145, "ωB97M-V_Gibbs_energy_at_1_bar_kJ_per_mol": {"298 K": 40, "500 K": 9, "700 K": -23}, "D3(BJ)_dispersion's_part_of_PBE0's_value_kJ_per_mol": 7.6}, "barrier": {"path": "One step, in the reactant's spin, in which a hydrogen moves from the ligand's β carbon to the centre, through a four-membered ring. No other mechanism was searched, and one may be faster.", "search": "It's the lowest found in 16 tries with the learned potential OrbMol-v2, refined in PBE0-D3(BJ). It was followed downhill to both sides in PBE0-D3(BJ) too.", "check_against_measurements": "This reaction counts as unchecked, as the check had too few cases like it. A check on 9 measured activation energies (of β-hydride elimination from alkyls of B, Al and Ga, and of the decay of SiH4, Si2H6 and GeH4) missed its marks, as only 5 gave a saddle in PBE0. With ωB97M-V added for such saddles, 9 of the same cases give one, and ωB97M-V is off by a mean of 10 kJ/mol (6.3%), and most on Si2H6, whose saddle lies under its products. Its changes between like molecules are 83% off, and too few are clear for a verdict.", "from_the_separate_reactants_to_the_saddle_without_tunnelling": {"enthalpy_at_298_K_kJ_per_mol": {"ωB97M-V": 181.7, "PBE0-D3(BJ)": 178.4, "r²SCAN-D4": 168.0, "ωB97M(2)": 184.7, "CCSD(T)": 176.4}, "agreement": "The 5 values agree on its sign. They span 17 kJ/mol, or 9% of ωB97M-V's.", "its_parts_kJ_per_mol": {"ωB97M-V electronic energy": 198.7, "spin–orbit shift": 0.0, "PBE0-D3(BJ) zero-point energy": -15.6, "heating to 298 K": -1.4}, "PBE0-D3(BJ)_entropy_at_298_K_J_per_mol_K": 0, "ωB97M-V_Gibbs_energy_at_1_bar_kJ_per_mol": {"298 K": 182, "500 K": 181, "700 K": 179}, "D3(BJ)_dispersion's_part_of_PBE0's_value_kJ_per_mol": -1.3}, "saddle_in_PBE0-D3(BJ)": {"imaginary_wavenumber_cm⁻¹": 729, "breaking": [{"bond": "C–H", "length_Å": 1.619, "order": 0.45}, {"bond": "Zn–N", "length_Å": 2.019, "order": 0.18}], "forming": [{"bond": "Zn–H", "length_Å": 1.691, "order": 0.18}], "moving_hydrogen's_intrinsic_charge_e": -0.34, "centre's_intrinsic_charge_e": 1.43, "atoms_Å": "Zn 0.000 0.000 0.000; Cl -1.084 1.774 0.238; C 2.389 -0.561 1.440; N 1.131 -1.221 1.142; C 1.111 -1.872 -0.031; H 3.227 -1.267 1.413; H 2.634 0.255 0.737; H 2.341 -0.125 2.437; H 0.306 -2.587 -0.186; H 0.605 -0.949 -1.261; H 2.034 -2.125 -0.563"}}, "rates": {"method": "Transition-state theory for this one path, with no tunnelling or recrossing. It's capped where the step or its reverse would outrun the collisions of hard spheres 5 Å across. It's the forward rate alone, in the high-pressure limit, so a small molecule at a reactor's pressure can be far slower, and a surface far faster. The rates aren't checked against measurements, and an error of 10 kJ/mol changes one 8-fold at 300 °C. The methods share their entropies, whose error can be tenfold too, and isn't in the spread.", "200 °C": {"log10_of_the_rate_per_s": {"ωB97M-V": -7.0, "PBE0-D3(BJ)": -6.6, "r²SCAN-D4": -5.4, "ωB97M(2)": -7.3, "CCSD(T)": -6.4}, "spread_across_methods_in_powers_of_ten": 1.9, "in_ωB97M-V": {"set_by": "the saddle", "ΔH_kJ_per_mol": 182, "log10_of_the_prefactor_of_exp(−ΔH/RT)_per_s": 13.1}}, "300 °C": {"log10_of_the_rate_per_s": {"ωB97M-V": -3.3, "PBE0-D3(BJ)": -3.0, "r²SCAN-D4": -2.1, "ωB97M(2)": -3.6, "CCSD(T)": -2.9}, "spread_across_methods_in_powers_of_ten": 1.5, "in_ωB97M-V": {"set_by": "the saddle", "ΔH_kJ_per_mol": 181, "log10_of_the_prefactor_of_exp(−ΔH/RT)_per_s": 13.2}}, "400 °C": {"log10_of_the_rate_per_s": {"ωB97M-V": -0.8, "PBE0-D3(BJ)": -0.5, "r²SCAN-D4": 0.3, "ωB97M(2)": -1.0, "CCSD(T)": -0.4}, "spread_across_methods_in_powers_of_ten": 1.3, "in_ωB97M-V": {"set_by": "the saddle", "ΔH_kJ_per_mol": 181, "log10_of_the_prefactor_of_exp(−ΔH/RT)_per_s": 13.3}}}, "species": [{"species": "ZnCl(NMe2)", "name": "chloro(dimethylamido)zinc", "formula": "C2H6ClNZn", "spin": "singlet", "starts_relaxed": {"by the learned potential": 24, "by DFT, until clearly higher": 1}, "in_PBE0-D3(BJ)": {"bonds_to_the_centre": [{"ligand": "Cl", "count": 1, "distances_Å": {"Zn–Cl": 2.073}, "bond_order": 0.49, "relaxed_force_constant_N_per_m": 261, "ligand's_intrinsic_charge_e": -0.68}, {"ligand": "NMe2", "count": 1, "distances_Å": {"Zn–N": 1.789}, "bond_order": 0.54, "relaxed_force_constant_N_per_m": 330, "ligand's_intrinsic_charge_e": -0.65}], "angles_degrees": {"Cl–Zn–N": [178]}, "centre's_charge_e": {"intrinsic": 1.34, "Bader": 1.08}, "dipole_moment_D": 2.12, "highest_filled_level_eV": -6.11, "orbital_gap_eV": 5.18, "zero_point_energy_kJ_per_mol": 216.4, "entropy_at_298_K_J_per_mol_K": 359, "strongest_harmonic_infrared_bands_[cm⁻¹,km/mol]": [[1019, 96], [1240, 66], [2963, 236], [2992, 114], [3099, 48]], "atoms_Å": "Zn 0.000 0.000 0.000; Cl -1.458 1.473 -0.031; C 2.401 -1.236 0.896; N 1.230 -1.297 0.061; C 1.257 -2.403 -0.860; H 2.511 -2.154 1.492; H 3.324 -1.120 0.308; H 2.350 -0.399 1.595; H 1.326 -3.362 -0.327; H 0.353 -2.436 -1.472; H 2.117 -2.351 -1.546"}}, {"species": "ZnHCl", "name": "chlorohydridozinc", "formula": "HClZn", "spin": "singlet", "starts_relaxed": {"by the learned potential": 8, "by DFT, until clearly higher": 3}, "in_PBE0-D3(BJ)": {"bonds_to_the_centre": [{"ligand": "H", "count": 1, "distances_Å": {"Zn–H": 1.502}, "bond_order": 0.66, "relaxed_force_constant_N_per_m": 242, "ligand's_intrinsic_charge_e": -0.43}, {"ligand": "Cl", "count": 1, "distances_Å": {"Zn–Cl": 2.084}, "bond_order": 0.4, "relaxed_force_constant_N_per_m": 253, "ligand's_intrinsic_charge_e": -0.72}], "angles_degrees": {"Cl–Zn–H": [180]}, "centre's_charge_e": {"intrinsic": 1.16, "Bader": 0.89}, "dipole_moment_D": 1.76, "highest_filled_level_eV": -8.93, "orbital_gap_eV": 8.27, "zero_point_energy_kJ_per_mol": 20.2, "entropy_at_298_K_J_per_mol_K": 244, "strongest_harmonic_infrared_bands_[cm⁻¹,km/mol]": [[431, 35], [457, 128], [2034, 70]], "atoms_Å": "Zn 0.000 0.000 0.000; H 1.409 -0.118 0.508; Cl -1.954 0.163 -0.706"}}, {"species": "MeN=CH2", "name": "N-methylmethanimine", "formula": "C2H5N", "smiles": "C=NC", "spin": "singlet"}], "run_times": ["search over shapes, conformers and spins, with the learned potential OrbMol-v2, 3 runs (3 to 11 atoms): 12 to 38 s each on 4 vCPUs (AMD EPYC).", "PBE0-D3(BJ) relaxations and vibrations, in the DFT code, 3 runs (3 to 11 atoms): 34 to 129 s each on 4 vCPUs (AMD EPYC).", "single points in four functionals, with PBE0's charges and bond orders, in the DFT code, 4 runs (3 to 11 atoms): 23 to 94 s each on 4 vCPUs (AMD EPYC).", "CCSD(T) in a triple-zeta basis, and MP2 in a quadruple-zeta one, in the DFT code, 2 runs (11 atoms): 59 to 70 s each on 16 vCPUs (AMD EPYC).", "CCSD(T) in a triple-zeta basis, and MP2 in a quadruple-zeta one, in the DFT code (3 atoms): 8 s on 4 vCPUs (AMD EPYC).", "CCSD(T) in a triple-zeta basis, and MP2 in a quadruple-zeta one, in the DFT code (8 atoms): 6 s on 8 vCPUs (AMD EPYC).", "search for the saddle point, with the learned potential OrbMol-v2 (11 atoms): 146 s on 4 vCPUs (AMD EPYC).", "PBE0-D3(BJ) saddle search and vibrations, in the DFT code (11 atoms): 346 s on 4 vCPUs (AMD EPYC)."]}